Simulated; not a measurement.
{"material": "amorphous SiO₂/largely crystalline HfO₂ with an oxide layer of 50% Ag and 50% Lu, at 10.9×10¹⁴ cations/cm²", "family": "thinner and thicker dipole layers between amorphous silica and largely crystalline hafnia", "design": {"dopant": "Lu", "codopant": "Ag", "share": 50, "cations": 12}, "added_cations_1e14_per_cm2": {"Ag": 5.44, "Lu": 5.44}, "method": "Learned potentials made this structure. NEP89 quenched the two films, and PET-MAD relaxed them, and then, with every mass set to 25 u, melted the middle of the stack at 5000 K, held it at 3200 K for 4.5 ps, cooled it to 1400 K in 9 ps and then to 100 K, and relaxed it. r²SCAN at 500 eV (PAW, Γ point, dipole correction) then relaxed it for up to 12 steps, towards 0.12 eV/Å. Atoms tagged 0 stayed where the potentials put them, and those tagged 2 moved as one body. The undoped stacks' and crystalline oxides' values were calculated beforehand in the DFT code, with the same PAW files. A threshold shift is the vacuum step of a blank, which is the same stack with a layer of HfO₂, less this stack's. The blank's layer has as many cations as this one. What HSE06 adds to the blank is taken from a blank with eight. No cell was tested for whether bonds still join the silica to the hafnia.", "check_against_measurements": "At this dose the method failed its check. With La, Al and Y, mean shifts from the blank were 0.37 V off, where predicting no shift gives 0.29, though the three came out in the measured order. From the stack with no layer, which wasn't the check's zero, they were 0.20 V off. The measured values were interpolated or scaled from other doses, and the other elements and quantities are unchecked at this one. No measured shift was compared for Ag. No measured shift was compared for Lu.", "limits": "There is no silicon channel, gate metal or fixed charge, and the layer was put at the interface by hand. The potentials have no explicit long-range electrostatics. PET-MAD's energies favour large dipoles more than r²SCAN's do, so it probably exaggerates differences between layers. The slab's free faces can set its gap. The melt's height is fixed by an assumed volume for each oxide, which the added thickness mostly repeats.", "note": "This is one small glass. Its step scatters from glass to glass by 0.6 to 1.2 V, depending on the layer, so only the mean of many is a prediction. A state's shares are as the DFT code divides it among the atoms, and another division would give other shares.", "zero_of_the_shifts": "The blank only adds HfO₂ to HfO₂, which should shift nothing, yet its vacuum step lies 0.41 ± 0.05 V from that of the stack with no layer, for an unknown cause. So the zero of these shifts is unsure by about that much, and those from the blank were mostly more negative than the measured ones.", "threshold_shift_of_all_cells_V": {"mean": -1.001, "standard_error": 0.092, "cells": 122, "mean_from_the_stack_with_no_layer": -0.573}, "r2SCAN": {"vacuum_step_hafnia_less_silica_eV": -1.743, "slab_gap_eV": 2.074, "highest_filled_state_shares": {"O": 0.43, "Si": 0.02, "Hf": 0.01, "Lu": 0.01, "Ag": 0.54}, "lowest_empty_state_shares": {"O": 0.37, "Si": 0.02, "Hf": 0.03, "Lu": 0.15, "Ag": 0.43}, "threshold_shift_V": -0.135, "largest_force_left_eV_per_angstrom": 0.284, "dopants": {"Ag": {"effective_coordination_number": 2.61, "oxygen_bond_angstrom": 2.188, "share_of_its_oxygens_on_Si": 0.73, "share_of_its_oxygens_on_Hf": 0.27}, "Lu": {"effective_coordination_number": 5.24, "oxygen_bond_angstrom": 2.214, "share_of_its_oxygens_on_Si": 0.38, "share_of_its_oxygens_on_Hf": 0.65}}, "Si_O_Si_bridges": 41, "oxygens_on_one_Si": 14, "O_O_bonds": 0}, "structure_from_the_learned_potentials": {"cell_angstrom": [10.5, 10.5, 30.0], "elements": "O O O O O O Si O O O O Si O Si O O O O O O Si Si O O O Si O O Si Si O O Si O O O Si Si O O O Si O Si O Si O O O O O Si Si Si O O Si Si O Si O Si O Si O O O Si O O O Si O O O Hf O O O Hf Hf Hf O O O Hf Hf O O O O O O O O O O O Hf O O Hf O Hf O Hf O O Hf Hf O O Hf O O Hf Hf Hf O O O O O Hf Hf Hf O O O O O O Hf O O O Hf Hf O O Hf Hf O O Lu O Ag O Lu O Ag O O Ag Lu Ag O O Lu O O Ag O Lu Ag Lu O O", "tags": "100011010110110101000100011010111101001101001011100110001101101100100010121122221211212212122221111112212112212121122112222121111212211211122212111111111111111111111111", "positions_angstrom": [[0.55, 4.839, 10.341], [0.661, 9.747, 8.288], [6.392, 0.08, 6.024], [7.056, 6.276, 7.913], [7.678, 9.769, 10.821], [6.723, 4.037, 9.636], [3.548, 4.322, 8.535], [4.056, 8.48, 17.406], [1.014, 5.761, 5.666], [0.985, 0.076, 10.777], [2.461, 8.579, 10.144], [2.032, 4.522, 5.964], [3.888, 7.082, 11.621], [6.356, 10.074, 9.923], [0.21, 8.219, 6.17], [8.544, 2.162, 9.59], [8.786, 9.761, 7.013], [3.801, 5.401, 9.683], [6.623, 9.384, 8.438], [3.448, 2.837, 9.182], [7.683, 5.137, 8.844], [3.706, 8.626, 11.208], [4.848, 4.446, 7.566], [6.923, 8.059, 6.088], [3.56, 4.6, 5.313], [10.28, 6.128, 9.704], [5.275, 5.019, 12.07], [0.083, 6.417, 8.077], [1.72, 9.888, 9.53], [8.781, 2.547, 8.038], [0.949, 7.618, 13.358], [2.679, 4.645, 11.847], [3.031, 7.263, 17.178], [3.382, 9.382, 12.623], [0.452, 0.403, 5.91], [0.484, 4.44, 13.157], [10.4, 6.648, 6.467], [6.131, 1.59, 6.591], [1.093, 2.532, 11.518], [9.476, 9.064, 12.553], [1.228, 3.154, 5.516], [1.153, 4.138, 11.72], [7.602, 1.926, 7.15], [0.953, 1.858, 6.476], [0.008, 7.332, 10.795], [5.069, 4.354, 5.959], [8.678, 5.86, 9.884], [5.069, 9.301, 10.576], [9.281, 6.338, 19.126], [2.431, 1.623, 7.086], [10.278, 2.245, 7.531], [0.534, 1.085, 11.956], [7.121, 2.57, 10.355], [3.51, 1.493, 8.278], [5.62, 2.829, 5.639], [5.017, 1.381, 7.744], [8.447, 10.263, 12.164], [3.639, 4.59, 15.777], [8.871, 6.285, 5.98], [3.958, 5.479, 11.305], [1.074, 0.671, 13.458], [7.275, 6.494, 6.322], [4.939, 3.619, 15.723], [10.133, 7.599, 12.375], [2.263, 4.556, 7.576], [8.531, 4.134, 7.906], [6.187, 1.217, 10.049], [10.399, 9.663, 6.843], [6.222, 5.468, 5.567], [3.064, 0.186, 9.087], [0.172, 5.575, 16.619], [7.186, 9.444, 6.903], [7.722, 6.976, 17.254], [3.992, 10.18, 24.675], [3.95, 6.498, 20.938], [5.728, 7.944, 20.578], [9.228, 2.534, 22.674], [7.488, 7.74, 24.63], [7.494, 10.183, 24.678], [5.739, 3.781, 24.258], [5.786, 2.698, 20.468], [7.491, 1.123, 23.153], [7.226, 2.819, 11.924], [5.785, 9.312, 19.04], [3.99, 2.487, 24.625], [9.12, 7.7, 20.59], [3.994, 6.368, 23.152], [9.241, 0.004, 22.864], [2.764, 0.274, 15.648], [3.989, 4.931, 24.683], [2.317, 4.069, 18.923], [2.234, 2.527, 22.672], [0.494, 4.927, 24.687], [9.236, 7.781, 22.672], [5.743, 0.004, 22.86], [3.96, 9.008, 20.754], [9.46, 9.087, 19.138], [7.43, 1.307, 20.994], [0.39, 0.172, 18.313], [5.527, 4.052, 18.707], [7.908, 4.064, 17.468], [5.744, 9.033, 24.25], [5.737, 2.531, 22.67], [0.669, 3.916, 17.676], [7.489, 4.932, 24.687], [9.211, 2.53, 20.522], [7.404, 9.869, 17.284], [0.484, 2.485, 24.628], [9.238, 3.782, 24.262], [3.964, 5.244, 19.287], [5.743, 5.252, 22.868], [4.045, 3.815, 20.74], [7.491, 6.371, 23.158], [2.189, 1.327, 18.831], [3.238, 5.445, 14.497], [2.245, 9.03, 24.25], [0.495, 6.365, 23.155], [7.548, 10.422, 19.308], [7.544, 3.814, 20.324], [2.25, 7.776, 22.666], [7.484, 2.489, 24.63], [3.998, 7.738, 24.623], [9.243, 5.255, 22.875], [2.272, 7.874, 20.522], [3.991, 1.118, 23.15], [7.502, 5.393, 18.852], [7.414, 6.53, 20.969], [5.856, 8.025, 15.262], [3.987, 1.309, 20.864], [0.5, 7.736, 24.622], [2.037, 7.553, 15.955], [2.243, 5.249, 22.865], [9.242, 9.034, 24.255], [10.287, 3.736, 19.432], [0.514, 6.999, 21.06], [0.492, 10.176, 24.681], [6.165, 8.229, 17.195], [2.336, 2.521, 20.432], [1.723, 9.395, 19.361], [2.239, 0.001, 22.861], [0.49, 1.117, 23.155], [2.24, 3.781, 24.258], [0.532, 1.6, 21.043], [5.744, 7.78, 22.666], [2.09, 9.305, 14.325], [9.132, 6.528, 13.077], [8.138, 4.707, 12.432], [0.113, 9.52, 16.792], [1.576, 1.803, 15.267], [7.383, 0.055, 13.333], [5.76, 3.3, 13.539], [9.162, 1.171, 18.996], [5.712, 6.658, 18.91], [7.68, 7.473, 14.293], [6.33, 2.85, 17.166], [7.764, 10.434, 15.343], [5.994, 1.445, 18.814], [2.492, 6.844, 18.705], [3.793, 10.348, 19.12], [2.263, 3.726, 16.091], [7.496, 9.054, 20.808], [5.266, 6.476, 13.752], [0.335, 2.041, 16.968], [9.793, 7.535, 17.369], [5.357, 9.72, 13.548], [1.134, 5.847, 14.591], [3.824, 5.741, 17.009], [9.418, 1.049, 12.002]]}, "structure_after_r2SCAN": {"cell_angstrom": [10.5, 10.5, 30.0], "elements": "O O O O O O Si O O O O Si O Si O O O O O O Si Si O O O Si O O Si Si O O Si O O O Si Si O O O Si O Si O Si O O O O O Si Si Si O O Si Si O Si O Si O Si O O O Si O O O Si O O O Hf O O O Hf Hf Hf O O O Hf Hf O O O O O O O O O O O Hf O O Hf O Hf O Hf O O Hf Hf O O Hf O O Hf Hf Hf O O O O O Hf Hf Hf O O O O O O Hf O O O Hf Hf O O Hf Hf O O Lu O Ag O Lu O Ag O O Ag Lu Ag O O Lu O O Ag O Lu Ag Lu O O", "tags": "100011010110110101000100011010111101001101001011100110001101101100100010121122221211212212122221111112212112212121122112222121111212211211122212111111111111111111111111", "positions_angstrom": [[0.599, 5.012, 10.45], [0.661, 9.747, 8.288], [6.392, 0.08, 6.024], [7.056, 6.276, 7.913], [7.685, 9.728, 10.741], [6.715, 4.021, 9.601], [3.548, 4.322, 8.535], [4.26, 8.694, 16.848], [1.014, 5.761, 5.666], [0.98, -0.058, 10.753], [2.503, 8.519, 10.052], [2.032, 4.522, 5.964], [3.819, 7.063, 11.611], [6.338, 10.063, 9.903], [0.21, 8.219, 6.17], [8.545, 2.149, 9.579], [8.786, 9.761, 7.013], [3.793, 5.476, 9.605], [6.623, 9.384, 8.438], [3.448, 2.837, 9.182], [7.683, 5.137, 8.844], [3.692, 8.615, 11.18], [4.848, 4.446, 7.566], [6.923, 8.059, 6.088], [3.56, 4.6, 5.313], [10.275, 6.196, 9.686], [5.401, 5.074, 11.861], [0.083, 6.417, 8.077], [1.747, 9.834, 9.488], [8.781, 2.547, 8.038], [1.108, 7.925, 13.066], [2.833, 4.437, 11.671], [3.245, 7.461, 16.699], [3.382, 9.471, 12.534], [0.452, 0.403, 5.91], [0.828, 4.102, 13.159], [10.4, 6.648, 6.467], [6.131, 1.59, 6.591], [1.014, 2.511, 11.127], [9.269, 8.994, 12.602], [1.228, 3.154, 5.516], [1.275, 4.032, 11.597], [7.602, 1.926, 7.15], [0.953, 1.858, 6.476], [-0.066, 7.539, 10.607], [5.069, 4.354, 5.959], [8.691, 5.836, 9.895], [5.076, 9.248, 10.537], [9.479, 6.615, 18.476], [2.431, 1.623, 7.086], [10.278, 2.245, 7.531], [0.528, 1.103, 11.758], [7.127, 2.57, 10.321], [3.51, 1.493, 8.278], [5.62, 2.829, 5.639], [5.017, 1.381, 7.744], [8.406, 10.282, 12.07], [3.813, 4.905, 15.287], [8.871, 6.285, 5.98], [4.004, 5.483, 11.219], [1.128, 0.867, 13.25], [7.275, 6.494, 6.322], [5.041, 3.844, 15.284], [10.251, 7.75, 12.216], [2.263, 4.556, 7.576], [8.531, 4.134, 7.906], [6.181, 1.212, 10.08], [10.399, 9.663, 6.843], [6.222, 5.468, 5.567], [3.064, 0.186, 9.087], [0.225, 5.871, 16.111], [7.186, 9.444, 6.903], [7.799, 6.838, 16.608], [4.25, 10.368, 24.046], [4.193, 6.718, 20.357], [5.974, 8.181, 19.965], [9.486, 2.722, 22.044], [7.746, 7.928, 24.0], [7.752, 10.371, 24.048], [5.997, 3.969, 23.628], [6.051, 2.839, 19.83], [7.749, 1.311, 22.523], [7.337, 2.866, 11.875], [6.062, 9.545, 18.372], [4.248, 2.675, 23.995], [9.416, 7.908, 19.976], [4.252, 6.555, 22.522], [9.499, 0.191, 22.234], [2.762, 0.663, 15.508], [4.247, 5.118, 24.054], [2.51, 4.311, 18.432], [2.492, 2.715, 22.043], [0.752, 5.115, 24.058], [9.494, 7.969, 22.042], [6.001, 0.192, 22.231], [4.221, 9.233, 20.084], [9.879, 9.339, 18.618], [7.688, 1.443, 20.366], [0.717, 0.43, 17.619], [5.809, 4.247, 18.11], [8.285, 4.149, 17.025], [6.002, 9.22, 23.62], [5.995, 2.719, 22.04], [0.764, 4.258, 17.203], [7.747, 5.12, 24.058], [9.465, 2.684, 19.905], [8.02, 9.484, 16.841], [0.742, 2.673, 23.998], [9.496, 3.97, 23.632], [4.206, 5.413, 18.747], [6.001, 5.44, 22.238], [4.34, 3.999, 20.16], [7.749, 6.558, 22.528], [2.44, 1.569, 18.239], [3.409, 5.733, 14.006], [2.503, 9.217, 23.621], [0.753, 6.552, 22.525], [7.868, 10.566, 18.674], [7.778, 3.963, 19.8], [2.508, 7.964, 22.036], [7.742, 2.677, 24.001], [4.256, 7.926, 23.994], [9.5, 5.443, 22.246], [2.535, 8.119, 19.908], [4.249, 1.306, 22.52], [7.747, 5.534, 18.335], [7.683, 6.718, 20.361], [6.124, 8.196, 14.733], [4.273, 1.502, 20.21], [0.758, 7.923, 23.992], [2.151, 7.696, 15.576], [2.501, 5.437, 22.235], [9.5, 9.222, 23.626], [10.521, 4.035, 19.018], [0.784, 7.197, 20.436], [0.75, 10.364, 24.051], [6.352, 8.235, 16.659], [2.592, 2.725, 19.829], [2.032, 9.587, 18.63], [2.497, 0.189, 22.232], [0.748, 1.305, 22.525], [2.498, 3.969, 23.628], [0.788, 1.758, 20.428], [6.002, 7.968, 22.036], [2.02, 9.59, 14.302], [9.686, 6.381, 12.948], [8.323, 4.75, 12.336], [0.341, 9.777, 16.067], [1.75, 2.297, 14.753], [7.321, 0.298, 13.141], [5.971, 3.367, 13.393], [9.453, 1.358, 18.342], [5.936, 6.854, 18.375], [8.088, 7.088, 14.251], [6.643, 3.063, 16.541], [7.91, 10.463, 15.045], [6.368, 1.628, 18.112], [2.741, 6.997, 18.195], [4.034, 10.553, 18.386], [2.403, 4.182, 15.721], [7.769, 9.231, 20.166], [5.624, 6.669, 13.323], [0.52, 2.407, 16.455], [9.793, 7.885, 16.755], [5.292, 10.163, 13.248], [1.231, 6.017, 14.178], [4.149, 6.029, 16.489], [9.43, 1.004, 11.866]]}, "run_times": ["melt and quench of 2 cells with the learned potential PET-MAD, 64 runs (168 atoms): 2,308 to 5,326 s each on 4 vCPUs (AMD EPYC, Intel Xeon).", "r²SCAN relaxation, 125 runs (168 atoms): 147 to 1,434 s each on 16 vCPUs (AMD EPYC, Intel Xeon).", "HSE06 single point, 4 runs (168 atoms): 546 to 1,213 s each on 16 vCPUs (AMD EPYC, Intel Xeon)."]}